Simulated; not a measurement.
{"formula": "CuRh2O4", "space_group": "I4_1/amd", "property": "effective masses", "method": {"name": "HSE06 without spin–orbit coupling or phonons, as the bare bands' conductivity masses, averaged over each edge's carriers at 300 K", "program": "dft", "known_error": "We have no test on magnets, and in our tests on 15 crystals without moments and with gaps over 1 eV, HSE06's electron masses were typically 10% from the measured ones, while holes' are less sure."}, "notes": ["Coordinates of k are in the reciprocal axes of the conventional cell.", "The remaining notes are on the crystal's structure and ground state.", "A real form can lie above another if it is made at high pressure or temperature. DFT can also misrank two forms, as r²SCAN puts rutile above anatase, and hcp Co above bcc.", "r²SCAN binds monovalent Cu in oxides too weakly against divalent Cu and the metal, by about 0.1 eV for each Cu atom in our test against measurement. So it makes Cu₂O unstable against CuO and Cu, though the real one is stable.", "Without a U, r²SCAN can turn an insulating oxide or halide with moments into a metal.", "r²SCAN can give a metal moments that are too large, or that the real one lacks, and can choose the wrong order."], "caution": "Some of these results are doubtful; see the notes after them.", "structure": {"origin_choice": 2, "cell": {"a": 6.155, "c": 8.045}, "sites": [["Cu", "4a", 0, 0.75, 0.125], ["Rh", "8d", 0, 0, 0.5], ["O", "16h", 0, 0.0326, 0.2473]], "relaxed_in": "r²SCAN", "starting_structure": "a measured one from the Crystallography Open Database"}, "values": {"electron_mass_mₑ": 2.7, "electron_mass_in_the_lightest_direction_mₑ": 1.4, "electron_mass_in_the_heaviest_direction_mₑ": 5.0, "electron_density_of_states_mass_mₑ": 2.6, "effective_density_of_conduction_states_at_300_K_per_cm3": 1e+20, "hole_mass_mₑ": 3.0, "hole_mass_in_the_lightest_direction_mₑ": 2.6, "hole_mass_in_the_heaviest_direction_mₑ": 3.2, "hole_density_of_states_mass_mₑ": 4.7, "effective_density_of_valence_states_at_300_K_per_cm3": 2.5e+20}, "ground_state": {"method": "r²SCAN", "program": "dft", "energy_above_hull_meV_per_atom": 19, "magnetic_order": "ferromagnetic"}, "notes_on_the_results": {"notes": ["Electrons at 300 K, from the DFT code's levels in HSE06, without spin–orbit coupling, which isn't set up here for magnets. The sums are on a k-mesh of 1,280 points, which is filled where there are carriers. HSE06's levels were found at 66 distinct points, and give a gap of 1.18 eV. The electrons lie in one valley at Γ.", "Over all their valleys, the conductivity mass is 5.05 mₑ in the ab plane and 1.44 along c, with a harmonic mean of 2.75. The density-of-states mass is 2.60 mₑ, and so the complexity factor is 0.9, which is that mass over the conductivity mass's harmonic mean in all three directions, both unrounded, to the power 3/2. Among the calculated states within 0.1 eV of the edge, the next band of its spin lies at least 0.50 eV higher at the same wavevector.", "The electrons' edge is of the minority spin. The density-of-states mass is that of one band with both spins which would hold as many carriers. In these bands the largest site moment is 0.72 μB, against r²SCAN's 0.43 μB. The masses are averaged over any magnetic domains, with the moments held in their order, which a real crystal may have lost at 300 K.", "Holes at 300 K, from the DFT code's levels in HSE06, without spin–orbit coupling, which isn't set up here for magnets. The sums are on a k-mesh of 1,600 points, which is filled where there are carriers. HSE06's levels were found at 215 distinct points, and give a gap of 1.18 eV. Of the holes, 45% lie in one valley at the zone-boundary point k = (0, 0, 1) and 55% in one valley that takes in k = (0.4, 0.4, 0) and the points equivalent to it, 0.04 eV further from the gap.", "Over all their valleys, the conductivity mass is 3.16 mₑ in the ab plane and 2.63 along c, with a harmonic mean of 2.97. The density-of-states mass is 4.66 mₑ, and so the complexity factor is 2.0, which is that mass over the conductivity mass's harmonic mean in all three directions, both unrounded, to the power 3/2. Somewhere among the calculated states within 0.1 eV of the edge and the valleys within 0.2 eV, the band meets the next of its spin.", "HSE06 can misplace one valley against another by 0.1 eV. The assured values, the least that are left with any one moved that far, though none beyond 0.2 eV is moved towards the edge, are 2.78 mₑ for the density-of-states mass and 1.1 for the complexity factor. With such a move either way, of the farther valleys too, or with none, the conductivity mass is estimated at 1.62 to 2.90 mₑ in whichever direction is then lightest, and 3.16 to 5.41 in the heaviest.", "The holes' edge is of the minority spin. The density-of-states mass is that of one band with both spins which would hold as many carriers. In these bands the largest site moment is 0.72 μB, against r²SCAN's 0.43 μB. The masses are averaged over any magnetic domains, with the moments held in their order, which a real crystal may have lost at 300 K.", "HSE06 can hold up moments and open a false gap in a compound of a 4d or 5d metal that is really a metal, as many ruthenates and molybdates are.", "The remaining notes are on the crystal's structure and ground state.", "The crystal lies 19 meV per atom above another structure of this formula, one built by analogy with a form of NaRh₂O₄, in space group Pnma."]}, "run_times": {"this_property": ["HSE06 single point with band energies, 42 runs (14 atoms, 5×5×5 k-mesh, spin-polarised): from 3.8 min (bands at 1 k-point) to 6.8 min (bands at 8 k-points) on 16 vCPUs (AMD EPYC), summing to 3.8 h."]}}